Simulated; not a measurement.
{"fragment": "Co(cyclo[C(CHCH3)CHCHCHCH])(EtCp)", "formula": "CoC14H17", "abbreviations": {"EtCp": "ethylcyclopentadienyl, C7H9"}, "face": "CoSi₂(110)", "about": "Part of a network of reactions for the thermal atomic layer deposition of CoSi2 on itself. The slab was cut from the crystal at rev-vdW-DF2's lattice (a = 5.349 Å), and is 7.6 Å thick, with its lowest 60% of atoms held and Co and Si outermost. In rev-vdW-DF2 its surface energy is 16% above that of the lowest face that was tried, (111), at chemical potentials midway between those of the film's equilibria with its two neighbouring solids. In rev-vdW-DF2's tests of this slab with Cl, CO and an adatom, a finer k-mesh than the energies' moved an energy of adsorption by up to 0.03 eV (1.8%), a wider cell (where the site was the same) by 0.02 eV (1.3%), and more held layers by 0.03 eV (1.8%), where the percentages are of those energies' mean size.", "method": "Plane-wave PAW DFT. rev-vdW-DF2 made the structures and vibrations, from starts that learned potentials proposed, and r²SCAN+rVV10, optB88-vdW and RPBE are single points on those structures. optB88-vdW is close kin to rev-vdW-DF2, so their agreement shows little, and RPBE has no dispersion, so it binds large fragments too weakly. A star marks what is adsorbed. Each fragment is alone in its cell on a clean face, where a film that grows is crowded and rough. Energies are electronic, with no zero-point energy unless they say so. The slab is Co40Si80, with its lowest 72 atoms held, in a cell of 1.62 nm² by 25 Å, with a dipole correction. Its k-mesh is 2×2 shifted for structures and 2×2 shifted for energies, which are extrapolated from a Gaussian smearing of 0.2 eV. Each energy had a search for lower electronic states. rev-vdW-DF2's also tested for a magnet, and the other methods have spin only where it found one. Free molecules and solids were relaxed in rev-vdW-DF2 too, in cells and meshes of their own, and each method has one cutoff for them and the slab. Atoms count as bonded within 1.22 times the sum of their covalent radii plus 0.1 Å, and hollows of different stacking aren't told apart. Wavenumbers are with the slab held still, so by the reduced mass the stretch of a bond to one of its atoms is too low, by up to about half where that atom is much the lighter.", "search": "The learned potential PET-MAD relaxed 112 starts, which were made by docking it at random sites. It then tried 96 changes to the lowest. Another learned potential relaxed 144 more starts. DFT relaxed 4 of the proposed structures.", "known_errors": ["Against 9 binding energies of H, O and small molecules on Ru, Rh and Ir, derived from measurements, the mean absolute error was 0.33 eV (29% of the mean size) in rev-vdW-DF2, 0.49 (43%) in r²SCAN+rVV10, 0.33 (29%) in optB88-vdW and 0.29 (25%) in RPBE. In rev-vdW-DF2, all of them were too strong. RPBE's error is mostly that of NH₃ and two alkanes, which it binds too weakly or not at all. In rev-vdW-DF2, 7 differences between them of over 0.2 eV (0.61 on average) were 25% off, and 100% had the right sign. So rev-vdW-DF2 missed our pass mark (0.2 eV and 25%, with differences under 50% off and 85% right in sign). Trends between faces are barely tested. No measured case had a halogen, a precursor or a large ligand, or was on Mo or a compound.", "In all 26 whole reactions that were checked against tabulated enthalpies (of metal halides, carbonyls and RuO₄), all four methods put the way from the gaseous precursor to the film too far uphill, by a mean 1.6 to 1.9 eV a molecule (47% to 57% of the mean size). Their spread doesn't show this error, and how it's shared among the steps is unknown.", "A random 75 early fragments were searched again, about three times as hard and from another seed. In rev-vdW-DF2 that found a state over 0.1 eV lower (3% of a mean formation energy) in 6 of them, by at most 0.8 eV. The larger ones among them had had about 50 to 65 starts on PET-MAD, where later ones have 112."], "first_starts_that_became_something_else_on_PET-MAD": {"Co([CH3][CH][C]1[CH][CH][CH]([CH]2[CH][CH][C]([CH2][CH3])[CH]2)[CH]1)*": 1, "Co(cyclo[CCH(CH3)CH(CH)CHCH])(EtCp)*": 1, "Co(cyclo[C(CHCH3)CCHCHCH])(EtCp)* + H*": 1, "Co(cyclo[C(CHCH3)CHCHCHCH])* + (EtCp)*": 1, "others": 1}, "formation_energy_eV": {"reaction": "Co(solid) + 14 CH4(g) → Co(cyclo[C(CHCH3)CHCHCHCH])(EtCp)* + 19.5 H2(g)", "rev-vdW-DF2": 13.15, "r²SCAN+rVV10": 14.82, "optB88-vdW": 13.09, "RPBE": 17.69, "range": "4.60 eV, 31% of their mean size (1.73 eV without RPBE)", "signs": "agree"}, "in_rev-vdW-DF2": {"bonded": "Co to 2 Si; C to 1 Co (×2); C to 1 Si (×2)", "bonds_to_the_slab_Å": {"Co1–Si(s)": [2.27, 2.46], "C22–Co(s)": [2.14], "C24–Co(s)": [2.19], "C25–Si(s)": [1.89], "C27–Si(s)": [1.96]}, "own_bonds_Å": {"C2–C6": 1.53, "Co1–C9": 2.22, "C6–C9": 1.5, "Co1–C10": 2.15, "C9–C10": 1.42, "Co1–C12": 2.13, "C10–C12": 1.43, "Co1–C14": 2.13, "C12–C14": 1.41, "Co1–C16": 2.16, "C9–C16": 1.43, "C14–C16": 1.44, "C18–C22": 1.51, "C22–C24": 1.41, "C24–C25": 1.53, "C25–C27": 1.54, "Co1–C29": 2.12, "C27–C29": 1.53, "Co1–C31": 2.01, "C24–C31": 1.49, "C29–C31": 1.42}, "bader_charge_e": -1.4, "bader_charges_e": {"Co1": 0.28, "C2": 0.03, "C6": 0.06, "C9": -0.06, "C10": -0.1, "C12": -0.09, "C14": -0.1, "C16": -0.16, "C18": 0.03, "C22": -0.1, "C24": -0.11, "C25": -0.61, "C27": -0.56, "C29": -0.12, "C31": -0.11}, "work_function_eV": {"clean": 5.1, "with_it": 4.01}, "d_band_centre_of_the_bonded_atoms_when_clean_eV": -1.16, "largest_move_of_a_slab_atom_Å": 0.38, "poses_and_their_eV_above_it_on_the_structures_mesh": [["Co to 2 Si; C to 1 Co (×2); C to 1 Si (×2)", 0.0], ["Co to 2 Si; C to 1 Co (×3); C to 1 Si (×2)", 0.15], ["Co to 1 Co and 1 Si; C to 1 Si (×3); C to 1 Co", 0.15], ["Co to 1 Co and 2 Si; C to 1 Co (×5); C to 1 Co and 1 Si", 0.25]], "structure_Å": "Co1 0.00 0.00 2.03; C2 -2.00 2.92 3.73; H3 -1.28 2.91 4.57; H4 -2.76 3.69 3.95; H5 -1.47 3.24 2.82; C6 -2.67 1.56 3.53; H7 -3.37 1.63 2.67; H8 -3.30 1.33 4.41; C9 -1.77 0.39 3.31; C10 -0.64 -0.02 4.09; H11 -0.17 0.58 4.86; C12 -0.23 -1.33 3.68; H13 0.60 -1.90 4.09; C14 -1.07 -1.74 2.63; H15 -1.02 -2.69 2.10; C16 -2.02 -0.69 2.40; H17 -2.99 -0.78 1.86; C18 3.96 -1.53 3.14; H19 3.01 -2.02 2.93; H20 3.97 -1.24 4.21; H21 4.76 -2.26 3.00; C22 4.18 -0.31 2.28; H23 5.19 0.11 2.36; C24 3.14 0.60 2.01; C25 3.34 2.06 1.62; H26 4.10 2.55 2.26; C27 1.96 2.75 1.72; H28 2.03 3.65 2.34; C29 1.10 1.75 2.49; H30 0.46 2.18 3.25; C31 1.82 0.54 2.70; H32 1.86 0.04 3.67; Si(s) -0.68 0.50 -0.08; Si(s) 1.33 -1.00 0.23; Co(s) 3.69 -0.51 0.21; Si(s) 3.95 1.89 -0.17; Si(s) 1.46 3.51 -0.02"}, "run_times": ["a search for a fragment's poses with the learned potential PET-MAD (152 atoms): 2,668 s on 16 vCPUs (Intel Xeon).", "relaxations with a learned potential, and not DFT (152 atoms): 70 s on one shared H100.", "rev-vdW-DF2 relaxation of a slab, 5 runs (120 to 152 atoms): 55 to 1,205 s each on 16 vCPUs (AMD EPYC, Intel Xeon).", "rev-vdW-DF2 single point on a slab, with a search for lower electronic states, 3 runs (120 to 152 atoms): 35 to 497 s each on 16 vCPUs (AMD EPYC).", "r²SCAN+rVV10 single point on a slab, with a search for lower electronic states, 2 runs (120 to 152 atoms): 187 to 339 s each on 16 vCPUs (AMD EPYC, Intel Xeon).", "optB88-vdW single point on a slab, with a search for lower electronic states, 2 runs (120 to 152 atoms): 44 to 150 s each on 16 vCPUs (AMD EPYC, Intel Xeon).", "RPBE single point on a slab, with a search for lower electronic states, 2 runs (120 to 152 atoms): 74 to 92 s each on 16 vCPUs (Intel Xeon).", "rev-vdW-DF2 force constants of an adsorbate by finite differences in the DFT code, 6 runs (152 atoms): 740 to 2,501 s each on 16 vCPUs (AMD EPYC, Intel Xeon)."]}